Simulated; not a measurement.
{"formula": "BaTi(AsO4)2", "space_group": "C2/m", "property": "band gap under pressure", "method": {"name": "r²SCAN, from cells of slightly less and more volume with the shape and atoms relaxed, at 0 K", "program": "dft", "known_error": "In our tests of r²SCAN on nine mostly stiff crystals without moments, the gap's dE/d ln V was on average 1.0 eV from the measured one and its dE/dP 7 meV per GPa, though a soft crystal's error per GPa can be many times that."}, "notes": ["The remaining notes are on the crystal's structure and ground state.", "In a wide-gap oxide of Ti, V, Nb, Ta, Mo or W, the gap in r²SCAN is typically 0 to 15% below the measured edge of absorption, by our tests."], "caution": "Some of these results are doubtful; see the notes after them.", "values": {"gap_slope_with_pressure_meV_per_GPa": 12.3, "gap_slope_with_log_volume_eV": -0.61, "least_direct_gap_slope_with_log_volume_eV": -0.79, "hydrostatic_bulk_modulus_GPa": 49.2}, "structure": {"cell": {"a": 8.374, "b": 5.444, "c": 7.82, "beta": 94.44}, "sites": [["Ba", "2a", 0, 0, 0], ["Ti", "2c", 0, 0, 0.5], ["As", "4i", 0.3702, 0, 0.7053], ["O", "4i", 0.226, 0, 0.5433], ["O", "4i", 0.3118, 0, 0.9032], ["O", "8j", 0.0134, 0.2477, 0.3175]], "relaxed_in": "r²SCAN", "starting_structure": "a calculated one from the Materials Project"}, "ground_state": {"method": "r²SCAN", "program": "dft", "energy_above_hull_meV_per_atom": 0, "band_gap_eV": 3.04, "magnetic_order": "none"}, "notes_on_the_results": {"notes": ["With 2% less and more volume (steps of 0.02 in ln V), and the shape and atoms relaxed, the pressure changes by +1.01 and −0.96 GPa, which is a bulk modulus of 49.2 GPa. Each 1% of volume changes a by 0.54%, b by 0.07% and c by 0.36%, and the angles too.", "The r²SCAN gap changes by +12 meV when squeezed and by −12 meV when stretched, so dE/d ln V is −0.61 eV and dE/dP is 12.3 meV per GPa.", "The least direct gap changes by +16 meV when squeezed and by −16 meV when stretched, so its dE/d ln V is −0.79 eV and its dE/dP is 16.0 meV per GPa.", "A slope of under 1 eV in the volume is within the method's error, so even its sign is unsure."]}, "run_times": {"this_property": ["r²SCAN relaxation in a fixed cell, 7 runs (12 atoms, 240 k-points): from 11 s (1 step) to 21 s (5 steps) on 16 vCPUs (AMD EPYC), summing to 1.8 min.", "r²SCAN single point with band energies, 3 runs (12 atoms, bands at 54 k-points): from 13 s to 15 s (both of those: 48 k-points) on 4 vCPUs (AMD EPYC), summing to 43 s.", "Together these used 32 vCPU-minutes."]}}